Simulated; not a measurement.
{"formula": "MgThNpO6", "space_group": "P-31c", "property": "electric field gradients and quadrupole couplings", "method": {"name": "r²SCAN+U (U = 1 eV on Np)", "program": "dft", "known_error": "In our tests on 74 crystals, none a known magnet or with a U, 83 quadrupole couplings lay typically 10% from the measured ones, but small ones can be far off, and in four salts with nearly degenerate d orbitals Fe's Mössbauer splittings were mostly 1.6 to 3 times too large."}, "notes": ["The gradients are for atoms at rest. Vzz is the tensor's principal value of largest size. A coupling is the size of eQVzz/h, for the isotope's tabulated quadrupole moment Q (Stone, IAEA, INDC(NDS)-0833, 2021).", "Spin–orbit coupling is left out, which can move the gradients at and beside Th and Np. In our tests it moved some heavy elements' by next to nothing, and Bi's in Bi₂Se₃ by over half.", "We haven't compared a gradient at Th with measurement, so the known error doesn't cover it.", "The gradients are those of the magnetic state, whose order, uneven filling of the orbitals or slight distortion can give a site a gradient or an asymmetry that the structure's symmetry forbids. Where it makes a site's atoms differ, the largest is given. An NQR line leaves out the hyperfine field of that order, which would split it.", "The remaining notes are on the crystal's structure and ground state.", "The ground state's moments on neptunium are the spins alone, without the orbital moments that spin–orbit coupling brings. The real moments on neptunium, and their order, may be quite different, or they may vanish.", "With spin–orbit coupling a gap in r²SCAN+U is usually too narrow, so it needn't be nearer the real one than the gap without.", "r²SCAN+U can choose the wrong magnetic order, or give one to a crystal that really has none."], "caution": "The crystal's structure or ground state is in some doubt; see the notes after the results.", "structure": {"cell": {"a": 5.382, "c": 10.079}, "sites": [["Mg", "2c", "1/3", "2/3", 0.25], ["Th", "2b", 0, 0, 0], ["Np", "2d", "2/3", "1/3", 0.25], ["O", "12i", 0.0052, 0.3532, 0.638]], "relaxed_in": "r²SCAN+U (U = 1 eV on Np)", "starting_structure": "a calculated one from the Alexandria database"}, "values": {"sites": {"Mg": {"Vzz_1e21_V_per_m2": 0.27, "asymmetry": 0.0, "Vzz_axis": "along c", "isotope": "25Mg", "quadrupole_coupling_size_MHz": 1.28, "highest_NQR_line_MHz": 0.385}, "Th": {"Vzz_1e21_V_per_m2": -12.7, "asymmetry": 0.0, "isotope": "229Th", "quadrupole_coupling_size_MHz": 957, "highest_NQR_line_MHz": 287}, "Np": {"Vzz_1e21_V_per_m2": null}, "O": {"Vzz_1e21_V_per_m2": 2.48, "asymmetry": 0.66, "isotope": "17O", "quadrupole_coupling_size_MHz": 1.54, "highest_NQR_line_MHz": 0.43}}}, "ground_state": {"method": "r²SCAN+U", "program": "dft", "energy_above_hull_meV_per_atom": 67, "magnetic_order": "antiferromagnetic", "kind_of_order_is_decided_in_this_method": false}, "notes_on_the_results": {"notes": ["In 10²¹ V/m², Vzz comes out as +18.9 (asymmetry 0.00) at Np. That isn't given as a value, since the f shell may be partly filled, and this calculation can't be relied on for which of its orbitals are filled.", "The remaining notes are on the crystal's structure and ground state.", "The magnetic order is undecided, since the lowest states are too close to rank with confidence.", "The electrons with a U may settle in several states, and this is the lowest that a search found in this cell."]}, "run_times": {"this_property": ["r²SCAN+U single point with electric field gradients (18 atoms, 196 k-points, spin-polarised): 36 s on 16 vCPUs (Intel Xeon)."]}}